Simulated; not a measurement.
{"formula": "In2Ge2O7", "space_group": "C2/m", "property": "surface energy and band edges", "of": {"face": "(0 1 0)", "termination": "In, with 2 O at 0.24 Å beneath it as cut"}, "method": {"name": "r²SCAN on a slab, with HSE06 for the band edges that are marked so", "program": "dft", "known_error": "In our tests on ten faces, ionisation energies were on average 0.4 eV off in HSE06 and 0.8 in r²SCAN, and up to 1.1 and 1.7 too low (MgO), and seven faces' affinities 0.3 and 0.4 eV off on average, and up to 0.9 and 1.2; the surface energy is untested."}, "notes": ["The band edges are the crystal's own, and leave out the face's states in the gap.", "The cut breaks 12.4 In–O (2.13 Å) bonds per nm², for the two new faces together.", "The slab is bare and stoichiometric. A learned potential (PET-OMat) chose its cut and starting positions, from which r²SCAN relaxed it, with its middle held. A reconstruction may have been missed.", "The remaining notes are on the crystal's structure and ground state.", "The gap in r²SCAN is typically 20 to 30% too narrow, by our tests."], "structure": {"cell": {"a": 6.7, "b": 8.825, "c": 4.944, "beta": 102.47}, "sites": [["In", "4g", 0, 0.3072, 0], ["Ge", "4i", 0.2338, 0, 0.407], ["O", "2c", 0, 0, 0.5], ["O", "4i", 0.4087, 0, 0.7269], ["O", "8j", 0.2399, 0.1654, 0.2116]], "relaxed_in": "r²SCAN", "starting_structure": "a measured one from the Crystallography Open Database", "slab": {"atoms": 55, "thickness_A": 22.1, "surface_cell": {"a": 4.94, "b": 6.7, "gamma": 77.5}}}, "values": {"surface_energy_J_per_m2": 1.24, "ionisation_energy_eV": 7.58, "electron_affinity_eV": 4.83, "ionisation_energy_hse06_eV": 8.39, "electron_affinity_hse06_eV": 4.53, "gap_at_face_eV": 2.35, "filled_surface_states_above_valence_top_eV": 0.4, "tensile_surface_stress_averaged_over_directions_N_per_m": 1.1, "outer_atoms_move_out_from_slab_middle_A": {"In": -0.28}}, "ground_state": {"method": "r²SCAN", "program": "dft", "energy_above_hull_meV_per_atom": 0, "magnetic_order": "none"}, "run_times": {"this_property": ["The learned potential PET-OMat, first guess at the structure, which DFT may not use (11 atoms): 18 s on 4 vCPUs (AMD EPYC).", "The learned potential PET-OMat, screening and relaxations of candidate slabs, 3 runs (at most 128 atoms): from 67 s (1 face) to 11 min (14 faces) on 16 vCPUs (AMD EPYC), summing to 15 min.", "r²SCAN relaxation in a fixed cell, 8 runs (cell with vacuum): from 22 s (22 atoms, 12 k-points, 4 steps) to 5.5 min (66 atoms, 9 k-points, 18 steps) on 16 vCPUs, summing to 20 min.", "r²SCAN single point, 7 runs: from 4 s (11 atoms, 90 k-points) to 21 s (33 atoms, 15 k-points, cell with vacuum) on 4 vCPUs (AMD EPYC), summing to 77 s.", "r²SCAN single point, 7 runs (cell with vacuum): from 9 s (44 atoms, 6 k-points) to 73 s (66 atoms, 12 k-points) on 16 vCPUs, summing to 3.7 min.", "r²SCAN single point with band energies, 4 runs (cell with vacuum): from 23 s (33 atoms, 20 k-points, bands at 38 k-points) to 95 s (66 atoms, 12 k-points, bands at 29 k-points) on 16 vCPUs (AMD EPYC), summing to 4.2 min.", "r²SCAN single point with band energies, 2 runs (11 atoms, bands at 1 k-point): 3 s (54 k-points) and 4 s (75 k-points) on 4 vCPUs (AMD EPYC).", "HSE06 single point with band energies (11 atoms, 75 k-points, bands at 2 k-points): 47 s on 16 vCPUs (Intel Xeon).", "HSE06 single point, 3 runs (cell with vacuum): from 70 s (22 atoms, 9 k-points) to 7.8 min (44 atoms, 6 k-points) on 16 vCPUs (AMD EPYC), summing to 11 min.", "Together these used 14 vCPU-hours.", "These runs were for 4 cuts of its faces together."]}}